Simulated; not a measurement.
{"formula": "Mn2O3", "space_group": "R-3", "property": "refractive index and optical absorption", "method": {"name": "r²SCAN+U by independent particles, moved to HSE06's gap, without excitons, local fields, phonons or spin–orbit coupling", "program": "dft", "known_error": "We have no test on magnets, and in our tests on 54 other crystals with direct gaps over 1.2 eV, it missed the refractive index measured below the gap by 3% on average."}, "notes": ["In a magnet one shift for all transitions is crude, and those within an ion's own shell, which colour many such crystals, are missing.", "The onsets share the error of HSE06's gap. In our tests on 44 magnetic insulators of 3d metals, HSE06 missed the measured gap, mostly an edge of absorption, by 0.7 eV on average, and was usually too wide.", "The remaining notes are on the crystal's structure and ground state.", "A crystal with this formula and space group has been made, but this one began from another, predicted structure, and needn't have the same arrangement of atoms.", "In our tests on oxides, the gap in r²SCAN with a U missed measured ones by 0.5 eV on average, and was about as often too wide as too narrow.", "r²SCAN+U can choose the wrong magnetic order, or give one to a crystal that really has none."], "caution": "The crystal's structure or ground state is in some doubt; see the notes after the results.", "structure": {"cell": {"a": 5.006, "c": 14.191}, "sites": [["Mn", "6c", 0, 0, 0.1372], ["Mn", "6c", 0, 0, 0.3403], ["O", "18f", 0.0136, 0.3801, 0.9244]], "relaxed_in": "r²SCAN+U (U = 1.7 eV on Mn)", "starting_structure": "a calculated one from the Open Quantum Materials Database"}, "values": {"refractive_index_at_long_wavelengths": 2.6, "electronic_permittivity": 6.75, "refractive_index_at_589_nm": 3.01, "refractive_index_at_589_nm_by_polarisation": {"across c": 3.02, "along c": 3.0}, "birefringence_at_long_wavelengths": 0.026, "birefringence_at_589_nm": 0.013, "abbe_number": null, "onset_of_direct_absorption_at_1_per_μm_eV": 2.34, "onset_above_band_gap_eV": 0.01, "onset_of_direct_absorption_at_10_per_μm_eV": 2.49, "direct_absorption_at_589_nm_per_μm": 0, "efficiency_of_an_ideal_solar_cell_0.5_μm_thick_by_direct_absorption_percent": 15.4}, "measured": ["Measured on Mn2O3 (Ia-3): refractive index 2.33 (at 589 nm, only one index listed).", "Measured on Mn2O3 (phase not stated): refractive index 2.35.", "Measured on Mn2O3 (bixbyite, Ia-3): refractive index 2.45 (at 589 nm, mineral, cubic form stabilised by trace Fe).", "Measured on Mn2O3 (phase not stated): refractive index 2.33 (at 589 nm)."], "ground_state": {"method": "r²SCAN+U", "program": "dft", "energy_above_hull_meV_per_atom": 29, "magnetic_order": "antiferromagnetic"}, "notes_on_the_results": {"notes": ["Every transition is moved up by 0.92 eV, which makes the least direct gap 2.34 eV, as in HSE06. That is also its band gap, to within 0.02 eV.", "The transition across r²SCAN+U's least direct gap is weak: its Kane energy 2|p|²/m is 0.15 eV, as a mean over polarisations (0.13 across c and 0.20 along c). The first transition at that point whose mean Kane energy is 1 eV or more lies 2.97 eV higher.", "Up to 9 eV, the mean ε₂, smoothed by 0.1 eV, has peaks of 7.8 at 2.9 eV, 5.3 at 3.8 eV, 8.6 at 5.2 eV and 4.2 at 8.4 eV.", "The mean index rises by 0.6294 from 656 to 486 nm, for an Abbe number of 3.2, which doesn't count, since the crystal absorbs at or near those wavelengths.", "Sunlight (AM1.5G) offers 8.5 mA/cm² above the band gap of 2.33 eV, of which a film 500 nm thick on a mirror, with no reflection at its front, absorbs 8.3. With only the radiative loss of a perfect absorber with that gap, a film's efficiency would be 15.4%.", "The remaining notes are on the crystal's structure and ground state.", "The crystal lies 29 meV per atom above another structure of this formula, a measured one (COD 9007520) in space group Pbca."]}, "run_times": {"this_property": ["HSE06 single point (20 atoms, 32 k-points, spin-polarised): 11 s on 16 vCPUs (AMD EPYC).", "r²SCAN+U single point with independent-particle optics (20 atoms, 256 k-points, 186 bands, k·p interpolation between the k-points, spin-polarised): 57 s on 16 vCPUs (AMD EPYC).", "r²SCAN+U single point with independent-particle optics (20 atoms, 256 k-points, 1 k-point for the optics, 65 empty bands, spin-polarised): 30 s on 16 vCPUs (AMD EPYC).", "Together these used 26 vCPU-minutes."]}}